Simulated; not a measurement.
{"series": "XPS lines: the passivants of one O vacancy (at O88, a vacancy of O) in a stack of amorphous HfO₂ on amorphous Al₂O₃, by the passivant", "what_changes": "the passivant. The atom with the hole differs too, as each member says", "about": "These values are gathered from the members' own records, and the series may have further members that aren't given here. A pair of members is compared in the methods that have both. The methods disagree on it if two put it in opposite orders, each by more than any stated margin, and it's otherwise too close to tell if one is within that margin. Signs are counted likewise. A percentage is null where the mean size is within the margin. Agreement between methods doesn't show that they're right.", "quantities": [{"quantity": "the change that the defect makes in an atom's Al 2p binding energy, in eV, with the defect in charge +1", "methods_and_checks": ["XPS binding energies by ΔSCF in VASP 6.6.1, with plane waves to 420 eV and PAW potentials, in the screened hybrid HSE06, the meta-GGA r²SCAN and the GGA PBEsol, each self-consistent. A binding energy is the total energy with one core electron taken from one atom, less the ground state's, with the atoms held. The valence electrons relax about the hole. The hole is spherical and has no spin, and the other core electrons are frozen, so there are no multiplets, spin–orbit splittings, satellites or widths. The structures were relaxed beforehand in our DFT code's HSE06. The runs have the one k-point (¼, ¼, ¼). The electron leaves the cell, and the hole's periodic images are removed by this study's own solution of Komsa and Pasquarello's model, with the layers' calculated optical permittivities. That leaves a lone hole at its nearest interface, with the thick layer on each side going on for ever, and with any layer of under 8.5 Å between them as it is. No layer has free carriers. The defect has the lowest form that a search found near its site, from starts that were built by rule or proposed by learned potentials. It's named as it was built, and its bonds show what it became. Only a few of the added and near atoms have a hole. Most near ones were picked for a bond to an added atom or for the largest change of their potential in our DFT code, so they aren't typical. Each charge has the spin that a search for lower electronic states found in our DFT code, and keeps it with the hole. Of the charges that stayed at the defect, those given are up to three that HSE06 has lowest as the Fermi level crosses the gap of amorphous HfO₂, with the one at its top, and the neutral one of a bare O vacancy. None under −4 was tried, and those over +4 only for some impurities and added protons. The defect's own images are removed by that model too, with static permittivities, and its cell is lined up with the clean stack at the far atoms. Each binding energy is calculated as a difference from the same line in a gas, and put on an absolute scale by the measured Al 2p at 79.33 eV in Al(C₅H₇O₂)₃ (as given in Schaaf, Lawrence Berkeley Laboratory preprint LBL-4176, 1975, on an old scale that is probably about 0.2 eV low). A shift uses no measured value. The valence edge of amorphous HfO₂ is its bulk's, at the layer's middle in the clean stack, in each functional's own bands, and a crystal's includes spin–orbit coupling. Its distance from this cell's last filled level is our DFT code's, with r²SCAN's for PBEsol. A measurement from the Fermi level is higher by that level's height over the edge. Against measurements, this study's HSE06 values (r²SCAN's at metals) were off on average by 0.32 eV (28.4%) in 55 shifts of atoms at interfaces or defects (with the right sign in 50 of the 51 of 0.3 eV or more), 0.33 eV (12.1%) in 16 shifts between layers (with the right sign in 16 of the 16 of 0.3 eV or more) and 0.42 eV (42% of a typical shift of 1 eV) in 38 lines counted from another element's or from a metal's Fermi level. Our marks are 25% with nine right signs in ten for each of the first two groups, and 0.5 eV for the third. By those, the first misses. Without GeO₂'s values, whose miss led us to change Ge's PAW file, the first group was 0.29 eV (26.6%) off, and the first misses. 49 more measured values have no calculated one. A measured peak's assignment to a bonding is itself often inferred, and some were measured on another shell, as Ga's and Ge's 3d. As a test of the frozen core, HSE06's shifts between gas molecules were set against all-electron ΔSCF in PySCF: Al 2p was, on average over 2 shifts, 0.15 eV (12%) off. Each value is one atom's, in one small model, and atoms of one bonding differ by a few tenths of an eV in a glass. The core is frozen but for the hole."], "members": [{"member": "a vacancy of O, with F (built at O88), 0.1 Å into the amorphous Al₂O₃ from interface 1: Al131, 3.3 Å from the defect's centre, with bonds to five O", "note": "With the defect in charge +1, Al131 lies 1.6 Å from its own site in the clean stack; 6 bonds beyond the defect's own atoms have formed or broken, so the changes include a rearrangement of the stack.", "HSE06": 0.06, "r²SCAN": 0.08, "PBEsol": 0.04}, {"member": "a vacancy of O, with H (built at O88), 0.5 Å into the amorphous HfO₂ from interface 1: Al131, 3.1 Å from the defect's centre, with bonds to five O", "note": "With the defect in charge +1, O82 lies 1.3 Å from its own site in the clean stack; Al131 lies 1.7 Å from its own site in the clean stack; 9 bonds beyond the defect's own atoms have formed or broken, so the changes include a rearrangement of the stack.", "HSE06": 0.21, "r²SCAN": 0.22, "PBEsol": 0.17}], "agreement": {"margin": 0.1, "all methods": {"on_each_member's_sign": {"agree": 1, "disagree": 0, "too_close_to_tell": 1}, "on_each_pair's_order": {"agree": 1, "disagree": 0}}, "r²SCAN against HSE06": {"on_each_member's_sign": {"agree": 1, "disagree": 0, "too_close_to_tell": 1}, "on_each_pair's_order": {"agree": 1, "disagree": 0}, "mean_difference": 0.015, "mean_absolute_difference_as_percent_of_the_mean_size": 11.1, "mean_absolute_difference_in_changes_between_members_as_percent_of_their_mean_size": 6.7}, "PBEsol against HSE06": {"on_each_member's_sign": {"agree": 1, "disagree": 0, "too_close_to_tell": 1}, "on_each_pair's_order": {"agree": 1, "disagree": 0}, "mean_difference": -0.03, "mean_absolute_difference_as_percent_of_the_mean_size": 22.2, "mean_absolute_difference_in_changes_between_members_as_percent_of_their_mean_size": 13.3}}}, {"quantity": "the change that the defect makes in an atom's Hf 4f binding energy, in eV, with the defect in charge +1", "methods_and_checks": ["XPS binding energies by ΔSCF in VASP 6.6.1, with plane waves to 420 eV and PAW potentials, in the screened hybrid HSE06, the meta-GGA r²SCAN and the GGA PBEsol, each self-consistent. A binding energy is the total energy with one core electron taken from one atom, less the ground state's, with the atoms held. The valence electrons relax about the hole. The hole is spherical and has no spin, and the other core electrons are frozen, so there are no multiplets, spin–orbit splittings, satellites or widths. The structures were relaxed beforehand in our DFT code's HSE06. The runs have the one k-point (¼, ¼, ¼). The electron leaves the cell, and the hole's periodic images are removed by this study's own solution of Komsa and Pasquarello's model, with the layers' calculated optical permittivities. That leaves a lone hole at its nearest interface, with the thick layer on each side going on for ever, and with any layer of under 8.5 Å between them as it is. No layer has free carriers. The defect has the lowest form that a search found near its site, from starts that were built by rule or proposed by learned potentials. It's named as it was built, and its bonds show what it became. Only a few of the added and near atoms have a hole. Most near ones were picked for a bond to an added atom or for the largest change of their potential in our DFT code, so they aren't typical. Each charge has the spin that a search for lower electronic states found in our DFT code, and keeps it with the hole. Of the charges that stayed at the defect, those given are up to three that HSE06 has lowest as the Fermi level crosses the gap of amorphous HfO₂, with the one at its top, and the neutral one of a bare O vacancy. None under −4 was tried, and those over +4 only for some impurities and added protons. The defect's own images are removed by that model too, with static permittivities, and its cell is lined up with the clean stack at the far atoms. Each binding energy is calculated as a difference from the same line in a gas. A shift uses no measured value. The valence edge of amorphous HfO₂ is its bulk's, at the layer's middle in the clean stack, in each functional's own bands, and a crystal's includes spin–orbit coupling. Its distance from this cell's last filled level is our DFT code's, with r²SCAN's for PBEsol. A measurement from the Fermi level is higher by that level's height over the edge. Against measurements, this study's HSE06 values (r²SCAN's at metals) were off on average by 0.32 eV (28.4%) in 55 shifts of atoms at interfaces or defects (with the right sign in 50 of the 51 of 0.3 eV or more), 0.33 eV (12.1%) in 16 shifts between layers (with the right sign in 16 of the 16 of 0.3 eV or more) and 0.42 eV (42% of a typical shift of 1 eV) in 38 lines counted from another element's or from a metal's Fermi level. Our marks are 25% with nine right signs in ten for each of the first two groups, and 0.5 eV for the third. By those, the first misses. Without GeO₂'s values, whose miss led us to change Ge's PAW file, the first group was 0.29 eV (26.6%) off, and the first misses. 49 more measured values have no calculated one. A measured peak's assignment to a bonding is itself often inferred, and some were measured on another shell, as Ga's and Ge's 3d. As a test of the frozen core, HSE06's shifts between gas molecules were set against all-electron ΔSCF in PySCF: Hf 4f was, on average over 3 shifts, 0.29 eV (21%) too large. Each value is one atom's, in one small model, and atoms of one bonding differ by a few tenths of an eV in a glass. The core is frozen but for the hole."], "members": [{"member": "a vacancy of O, with F (built at O88), 0.1 Å into the amorphous Al₂O₃ from interface 1: Hf13, bonded to the added F, with bonds to six O and one F", "note": "With the defect in charge +1, Al131 lies 1.6 Å from its own site in the clean stack; 6 bonds beyond the defect's own atoms have formed or broken, so the changes include a rearrangement of the stack.", "HSE06": 0.39, "r²SCAN": 0.38, "PBEsol": 0.35}, {"member": "a vacancy of O, with H (built at O88), 0.5 Å into the amorphous HfO₂ from interface 1: Hf13, bonded to the added H, with bonds to five O and one H", "note": "With the defect in charge +1, O82 lies 1.3 Å from its own site in the clean stack; Al131 lies 1.7 Å from its own site in the clean stack; 9 bonds beyond the defect's own atoms have formed or broken, so the changes include a rearrangement of the stack.", "HSE06": -0.13, "r²SCAN": -0.11, "PBEsol": -0.08}], "agreement": {"margin": 0.1, "all methods": {"on_each_member's_sign": {"agree": 1, "disagree": 0, "too_close_to_tell": 1}, "on_each_pair's_order": {"agree": 1, "disagree": 0}}, "r²SCAN against HSE06": {"on_each_member's_sign": {"agree": 2, "disagree": 0}, "on_each_pair's_order": {"agree": 1, "disagree": 0}, "mean_difference": 0.005, "mean_absolute_difference_as_percent_of_the_mean_size": 5.8, "mean_absolute_difference_in_changes_between_members_as_percent_of_their_mean_size": 5.8}, "PBEsol against HSE06": {"on_each_member's_sign": {"agree": 1, "disagree": 0, "too_close_to_tell": 1}, "on_each_pair's_order": {"agree": 1, "disagree": 0}, "mean_difference": 0.005, "mean_absolute_difference_as_percent_of_the_mean_size": 17.3, "mean_absolute_difference_in_changes_between_members_as_percent_of_their_mean_size": 17.3}}}, {"quantity": "the change that the defect makes in an atom's O 1s binding energy, in eV, with the defect in charge +1", "methods_and_checks": ["XPS binding energies by ΔSCF in VASP 6.6.1, with plane waves to 420 eV and PAW potentials, in the screened hybrid HSE06, the meta-GGA r²SCAN and the GGA PBEsol, each self-consistent. A binding energy is the total energy with one core electron taken from one atom, less the ground state's, with the atoms held. The valence electrons relax about the hole. The hole is spherical and has no spin, and the other core electrons are frozen, so there are no multiplets, spin–orbit splittings, satellites or widths. The structures were relaxed beforehand in our DFT code's HSE06. The runs have the one k-point (¼, ¼, ¼). The electron leaves the cell, and the hole's periodic images are removed by this study's own solution of Komsa and Pasquarello's model, with the layers' calculated optical permittivities. That leaves a lone hole at its nearest interface, with the thick layer on each side going on for ever, and with any layer of under 8.5 Å between them as it is. No layer has free carriers. The defect has the lowest form that a search found near its site, from starts that were built by rule or proposed by learned potentials. It's named as it was built, and its bonds show what it became. Only a few of the added and near atoms have a hole. Most near ones were picked for a bond to an added atom or for the largest change of their potential in our DFT code, so they aren't typical. Each charge has the spin that a search for lower electronic states found in our DFT code, and keeps it with the hole. Of the charges that stayed at the defect, those given are up to three that HSE06 has lowest as the Fermi level crosses the gap of amorphous HfO₂, with the one at its top, and the neutral one of a bare O vacancy. None under −4 was tried, and those over +4 only for some impurities and added protons. The defect's own images are removed by that model too, with static permittivities, and its cell is lined up with the clean stack at the far atoms. Each binding energy is calculated as a difference from the same line in a gas, and put on an absolute scale by the measured O 1s at 539.9 eV in H₂O (as given in Huang, J. Chem. Theory Comput., 20, 7990, 2024). A shift uses no measured value. The valence edge of amorphous HfO₂ is its bulk's, at the layer's middle in the clean stack, in each functional's own bands, and a crystal's includes spin–orbit coupling. Its distance from this cell's last filled level is our DFT code's, with r²SCAN's for PBEsol. A measurement from the Fermi level is higher by that level's height over the edge. Against measurements, this study's HSE06 values (r²SCAN's at metals) were off on average by 0.32 eV (28.4%) in 55 shifts of atoms at interfaces or defects (with the right sign in 50 of the 51 of 0.3 eV or more), 0.33 eV (12.1%) in 16 shifts between layers (with the right sign in 16 of the 16 of 0.3 eV or more) and 0.42 eV (42% of a typical shift of 1 eV) in 38 lines counted from another element's or from a metal's Fermi level. Our marks are 25% with nine right signs in ten for each of the first two groups, and 0.5 eV for the third. By those, the first misses. Without GeO₂'s values, whose miss led us to change Ge's PAW file, the first group was 0.29 eV (26.6%) off, and the first misses. 49 more measured values have no calculated one. A measured peak's assignment to a bonding is itself often inferred, and some were measured on another shell, as Ga's and Ge's 3d. Of the shifts in the first two groups, O's 12 were 0.50 eV (32.1%) off. As a test of the frozen core, HSE06's shifts between gas molecules were set against all-electron ΔSCF in PySCF: O 1s was, on average over 15 shifts, 0.02 eV (1%) off. Each value is one atom's, in one small model, and atoms of one bonding differ by a few tenths of an eV in a glass. The core is frozen but for the hole."], "members": [{"member": "a vacancy of O, with F (built at O88), 0.1 Å into the amorphous Al₂O₃ from interface 1: O82, 3.2 Å from the defect's centre, with bonds to one Al and one Hf", "note": "With the defect in charge +1, Al131 lies 1.6 Å from its own site in the clean stack; 6 bonds beyond the defect's own atoms have formed or broken, so the changes include a rearrangement of the stack.", "HSE06": -0.88, "r²SCAN": -0.84, "PBEsol": -0.81}, {"member": "a vacancy of O, with H (built at O88), 0.5 Å into the amorphous HfO₂ from interface 1: O82, 3.0 Å from the defect's centre, with bonds to two Hf and one Al", "note": "With the defect in charge +1, O82 lies 1.3 Å from its own site in the clean stack; Al131 lies 1.7 Å from its own site in the clean stack; 9 bonds beyond the defect's own atoms have formed or broken, so the changes include a rearrangement of the stack.", "HSE06": -0.44, "r²SCAN": -0.42, "PBEsol": -0.39}], "agreement": {"margin": 0.1, "all methods": {"on_each_member's_sign": {"agree": 2, "disagree": 0}, "on_each_pair's_order": {"agree": 1, "disagree": 0}}, "r²SCAN against HSE06": {"on_each_member's_sign": {"agree": 2, "disagree": 0}, "on_each_pair's_order": {"agree": 1, "disagree": 0}, "mean_difference": 0.03, "mean_absolute_difference_as_percent_of_the_mean_size": 4.5, "mean_absolute_difference_in_changes_between_members_as_percent_of_their_mean_size": 4.5}, "PBEsol against HSE06": {"on_each_member's_sign": {"agree": 2, "disagree": 0}, "on_each_pair's_order": {"agree": 1, "disagree": 0}, "mean_difference": 0.06, "mean_absolute_difference_as_percent_of_the_mean_size": 9.1, "mean_absolute_difference_in_changes_between_members_as_percent_of_their_mean_size": 4.5}}}]}